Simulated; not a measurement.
{"defect": "a vacancy of O", "passivant": "F", "place": "1.2 Å into the amorphous InGaZnO₄ from interface 1, amorphous InGaZnO₄ under amorphous SiO₂", "stack": "amorphous SiO₂ on amorphous InGaZnO₄ (model 2)", "series": ["the passivants of one O vacancy (at O76, a vacancy of O) in a stack of amorphous SiO₂ on amorphous InGaZnO₄ (model 2), by the passivant", "F at the O vacancy of amorphous InGaZnO₄ in a stack of amorphous SiO₂ on amorphous InGaZnO₄ (model 2), by its depth at interface 1, amorphous InGaZnO₄ under amorphous SiO₂"], "model": "The clean cell has 245 atoms and is 11.0 × 11.0 Å in the plane. It repeats 14 Å of amorphous InGaZnO₄ and 13 Å of amorphous SiO₂, with no vacuum. The periodic stack has 14 Å of amorphous InGaZnO₄ and 13 Å of amorphous SiO₂, with two abrupt interfaces and no hydrogen. Both glasses were melted and quenched together, with walls to keep their cations from mixing, on the learned potential NEP89, and then annealed on the learned potential PET-MAD, while a restraint kept the layers from polarising along the normal. This one was chosen from 8 that r²SCAN relaxed, by their energies, gaps, built-in fields and odd coordinations. r²SCAN aged it by keeping whichever of 280 local disturbances lowered it, and relaxed its atoms and its period at a fixed area. It is one model of many possible local structures.", "method": "Plane-wave PAW DFT in our DFT code, with waves that fade out about a cutoff of 510 eV and end at 561, the one k-point (¼, ¼, ¼) and 0.01 eV of Gaussian smearing. The meta-GGA r²SCAN and the screened hybrid HSE06 each relaxed all the atoms, at a fixed lattice. The learned potential PET-MAD, which knows no charge, relaxed 52 starts of the bare defect and 46 with the passivant, and proposed their forms. Rough neutral single points, and then the relaxed states' orbitals, suggested which charges could be stable with the Fermi level between about -1.5 and 4.2 eV on HSE06's scale below. No charge past ±4 was tried, nor past ±2 in a cell that differs from the clean one only by an O atom or an added H. r²SCAN relaxed the likeliest forms, and any that were built by rule, with the charge +2, +1, 0 or −1 when bare and +1 or 0 with the passivant. In each charge that the bare defect or the passivated one held, it also relaxed any new form among the lowest two that another learned potential found from those forms and 32 or more distortions. For the bare and the passivated defect that search had two rounds, whose starts and forms are counted together, repeats included. The second had more and other distortions, and handed up to twice as many forms to r²SCAN. In the end, in the model of the images, one Gaussian and its dipole were replaced, unless that gave a lower energy, by three Gaussian charges of either sign, at the defect's centre and 4 Å above and below it, which add up to its own and are fitted to the far atoms' potential. The forms were then ranked again. HSE06 relaxed the lowest of them, and further starts. Each charge's lowest state was then solved again with a free spin and a search for lower electronic states. A charge counts only if it stays at the defect, and its periodic images are removed by this study's own solution of Komsa and Pasquarello's model for layered dielectrics. The single points are only of the charges that HSE06 holds. So small a cell can't show a shallow level. A layer's band edges are calculated apart, in the same functional on a k-mesh, and lined up by the potential at its inner atoms. They are the bulk material's, and lack a thin layer's confinement, though a monolayer's are those of the lone sheet. A crystal's have r²SCAN's shift from spin–orbit coupling, which nothing else has, and a glass's lie in the tails of its bands. No energy has vibrations or temperature.", "known_errors": "Against 10 measured activation energies of H₂'s reaction with dangling bonds and of the H's loss, with zero-point terms, HSE06 was 0.35 eV off on average (16% of their size). That missed our marks, but beat predicting no change between like cases. The others' mean misses were: HISS 0.36 eV (17%), r²SCAN 0.39 eV (18%). At the Si and Ge of a channel, its barriers counted from H₂ in the gas were on average 0.33 eV too low (21%), and its energies to free an H atom 0.48 eV too high (18%). Some of the measured barriers count from H₂ dissolved in the oxide, which could move that first error by 0.1 eV (6%) either way. Those are all in Si, SiGe, SiC or SiO₂, and no other material's, passivant's or step's energy was checked. r²SCAN's anharmonic X–H stretches were on average 2.6% from 12 measured ones, some of them on free surfaces. That failed our check, as it did no better between like cases than predicting no change. Against 10 measured levels of dangling bonds at Si and SiC under SiO₂, HSE06 was 0.58 eV off on average (28% of the gap). That failed our check, as it did no better between like cases than predicting no change. On Si its +1/0 levels were on average 0.31 eV too low (28%), and its 0/−1 levels 0.13 eV too high (12%). On SiC those of a C adatom over a second-layer C, which may not be the measured centre, were 2.01 eV too high (62%). Against 46 measured levels of main-group defects in bulk crystals, placed in the middle of such stacks' channels, HSE06 gave a value for 43, and was 0.13 eV off on average (7% of the gap). That missed our marks, but beat predicting no change between like cases. Against 24 measured levels of transition metals placed likewise, HSE06 was 0.18 eV off on average (13% of the gap). That passed our check. Against 9 measured levels in insulators, which are less surely assigned, HSE06 gave a value for 7, and was 0.54 eV off on average (8% of the insulator's calculated gap), mostly too low. That missed our marks, but beat predicting no change between like cases. Against 36 measured valence offsets at insulators, HSE06 was 0.73 eV off on average (36% of their size), mostly too low. That missed our marks, but beat predicting no change between like cases. HSE06's isotropic hyperfine couplings were a median of 22% from 9 measured ones. That missed our marks, but beat predicting no change between like cases. This stack's HSE06 barrier for holes from amorphous InGaZnO₄ into amorphous SiO₂, as a mean over its interfaces, is 0.48 eV (30%) under one laboratory's measurement. A 4×4 k-mesh moved r²SCAN's formation energies of seven defects by up to 0.03 eV (about 1%) in a stack on Si that is 12 Å wide, and a Si vacancy's by 0.18 eV (about 5%) in one of 11 Å. The search for forms had one round unless the method says two, and it can miss a lower one, above all in a glass. After one round, a harder search put some charge over 0.1 eV lower in r²SCAN in 18 of 70 random defects, by 0.55 eV on average (19% of those formation energies) and up to 1.3. After two, a third round did so in 8 of 50 others, by 0.47 eV on average (23% of those formation energies) and up to 1.0. A state with fewer than two unpaired electrons had our DFT code's light search for lower electronic states, and its standard one lowered none of 180 such states. In 139 defects, VASP's r²SCAN levels on the same structures differed by 0.02 eV on average (0.8% of the first layer's HSE06 gap). In 73 cases drawn at random, a wider search from another seed found a passivated form over 0.1 eV lower in r²SCAN for 21, by up to 3.44 eV (74% of its binding energy). In 69 cases, VASP's r²SCAN binding energy on the same structures differed by 0.03 eV on average (0.5%).", "notes": ["The lone interstitial: In HSE06's charge −1 it brings the new bonds In23–F246, In24–O212, In29–O98, In30–F246 and Zn59–O77. Charge +2 and +1 is lower in part of the gap, with holes in a new bond between two of the stack's anions beside the F. At the valence edge only the ion is used, since such a glass can trap holes in that way by itself.", "Where a charge has rebonded, that goes into its binding and reaction energies too.", "Bare: In HSE06's charge +2 every held start rebonded, so that the defect left the site at which it was made, or spread into the glass. A level to a charge that stayed includes that rearrangement, which needn't be undone when the carrier returns.", "Bare: In r²SCAN charge +2 lies 0.60 eV lower, by its relaxation alone, once the defect has moved to a site nearby, which r²SCAN's values leave out and the other functionals' include. So its levels and U with that charge don't compare with theirs.", "Bare: In charge +2 the atoms ended in different forms in HSE06 and r²SCAN, so part of their difference is one of structure.", "Bare: No vacancy was annealed. An ionic glass can close up around an ionised one, so charge +2 may reach lower forms, which would raise its levels. In two bulk cells of amorphous IGZO, anneals gained 0.5 to 0.9 eV, though much of that may have been the glass's own ageing.", "Bare: A level within about 1 eV of an edge of amorphous InGaZnO₄ may be that of a carrier which the glass traps by itself, beside the defect.", "Bare: At a level outside the gap of amorphous InGaZnO₄, one of the two charges would in time give its carrier to those bands. It stays at the defect here, since this thin cell's gap is wider or its own atoms hold it.", "With the passivant: Other charges were tried only in r²SCAN, which gave none that HSE06 took up. This cell can't show a shallow level.", "The interstitial F that some binding energies count from isn't at the named place in every charge. In HSE06 its charge −1 lies 4.6 Å into the amorphous InGaZnO₄."], "conventions": "Edges, levels and orbitals count from each functional's own valence edge of amorphous InGaZnO₄, where that layer comes nearest to the bare defect, though a lone interstitial inside that layer counts from the edge at its own place. A built-in field makes that edge vary with depth, which moves any energy that changes the charge. A binding energy is what it takes to remove the passivant, and a reaction energy is negative where passivation gives energy off. An energy at an edge or at mid-gap has the Fermi level there in amorphous InGaZnO₄, and each defect in its lowest held charge. Atoms keep their numbers in the clean stack, added ones follow those, and z runs across the layers. Each near atom is at its periodic image nearest the defect, so a bond may cross the cell's edge. An IAO charge is an atom's charge in our DFT code's intrinsic atomic orbitals.", "band_edges_eV": {"HSE06": {"amorphous InGaZnO₄": {"valence": 0.0, "conduction": 2.62}, "amorphous SiO₂": {"valence": -1.47, "conduction": 6.01}}, "HISS": {"amorphous InGaZnO₄": {"valence": 0.0, "conduction": 3.55}, "amorphous SiO₂": {"valence": -1.63, "conduction": 6.91}}, "TASK": {"amorphous InGaZnO₄": {"valence": 0.0, "conduction": 2.47}, "amorphous SiO₂": {"valence": -1.7, "conduction": 6.8}}, "r²SCAN": {"amorphous InGaZnO₄": {"valence": 0.0, "conduction": 1.51}, "amorphous SiO₂": {"valence": -1.45, "conduction": 4.91}}}, "binding_energy_eV": {"against a free F atom": {"with both in charge +1": {"HSE06": 5.91, "HISS": 6.24, "r²SCAN": 6.14}, "at the valence edge": {"r²SCAN": 4.41}, "at mid-gap": {"r²SCAN": 5.17}, "at the conduction edge": {"r²SCAN": 5.9}}, "against interstitial F, as found at one place 7.0 Å into the amorphous InGaZnO₄": {"at the valence edge, with that as the fluoride ion": {"r²SCAN": 2.43}, "at mid-gap, with that as the fluoride ion": {"r²SCAN": 2.43}, "at the conduction edge, with that as the fluoride ion": {"r²SCAN": 2.4}}}, "reaction_energy_at_mid-gap_eV": {"exchanging atoms with F₂ molecules": {"r²SCAN": -4.31}, "from HF, giving off 1/2 H₂": {"r²SCAN": -1.49}}, "effect on the gap of amorphous InGaZnO₄": {"bare, it has the charge +2 across the gap, as a fixed charge or an ionised donor; with the passivant, it has the charge +1 across the gap, as a fixed charge or an ionised donor": ["HSE06"], "bare, it has a deep level in the gap, with a charge that has rebonded; with the passivant, it has the charge +1 across the gap, as a fixed charge or an ionised donor": ["HISS"], "bare, it has a deep level in the gap; with the passivant, it has the charge +1 across the gap, as a fixed charge or an ionised donor": ["r²SCAN"]}, "lowest_held_charges_as_the_Fermi_level_rises_through_that_gap": {"bare": {"HSE06": ["+2"], "r²SCAN": ["+2", "0"]}, "passivated": {"HSE06": ["+1"], "HISS": ["+1"], "r²SCAN": ["+1"]}}, "charge_transition_levels_eV": {"bare": {"+2/+1, which are never the lowest together in HSE06": {"r²SCAN": 1.73}, "+2/0": {"r²SCAN": 1.5}, "+1/0, which are never the lowest together in HSE06": {"HSE06": 2.1, "HISS": 2.65, "TASK": 1.22, "r²SCAN": 1.26}}, "passivated": "No deep level was found."}, "agreement_of_the_functionals": {"spread_of_the_binding_energy_at_mid-gap": "1.33 eV, or 35% of HSE06's binding energy", "all_give_the_reaction_with_the_elements_one_sign": true, "all_give_one_effect_on_the_gap": false}, "bare_at_mid-gap_in_HSE06": [{"charge": "+2", "net_spin_moment_mu_B": 0, "atoms": [{"atom": "Zn58", "bonds_angstrom": {"O77": 1.92, "O183": 1.979, "O180": 2.062, "O99": 2.245, "O113": 2.246}, "iao_charge": 1.53, "iao_charge_in_the_clean_stack": 1.52}, {"atom": "Zn56", "bonds_angstrom": {"O77": 1.902, "O131": 1.983, "O233": 2.031, "O86": 2.178}, "bond_angles_degrees": [86.4, 102.6, 109.5, 113.9, 114.3, 126.2], "iao_charge": 1.52, "iao_charge_in_the_clean_stack": 1.52}, {"atom": "In24", "bonds_angstrom": {"O77": 2.059, "O181": 2.108, "O79": 2.149, "O99": 2.176, "O122": 2.222}, "iao_charge": 1.24, "iao_charge_in_the_clean_stack": 1.24}, {"atom": "Ga11", "bonds_angstrom": {"O191": 1.859, "O119": 1.866, "O110": 1.887, "O212": 1.891}, "bond_angles_degrees": [90.0, 95.2, 102.2, 102.5, 126.1, 146.0], "iao_charge": 1.13, "iao_charge_in_the_clean_stack": 1.08}, {"atom": "O77", "bonds_angstrom": {"Zn56": 1.902, "Zn58": 1.92, "In24": 2.059}, "bond_angles_degrees": [102.5, 120.0, 133.2], "iao_charge": -1.17, "iao_charge_in_the_clean_stack": -0.82}, {"atom": "Ga12", "bonds_angstrom": {"O122": 1.803, "O127": 1.826, "O86": 1.88, "O80": 1.887}, "bond_angles_degrees": [84.3, 100.4, 103.2, 118.2, 119.9, 124.5], "iao_charge": 1.08, "iao_charge_in_the_clean_stack": 1.05}, {"atom": "Ga15", "bonds_angstrom": {"O230": 1.812, "O202": 1.86, "O89": 1.865, "O119": 1.896}, "bond_angles_degrees": [93.1, 103.7, 105.2, 105.5, 117.1, 128.6], "iao_charge": 1.09, "iao_charge_in_the_clean_stack": 1.09}, {"atom": "O191", "bonds_angstrom": {"Ga11": 1.859, "In30": 2.127}, "bond_angles_degrees": [105.9, 118.2, 130.3], "iao_charge": -0.79, "iao_charge_in_the_clean_stack": -0.77}], "distances_across_the_defect_angstrom": {"Zn58–In24": 3.1, "Zn58–Zn56": 3.31, "Zn56–In24": 3.64}, "new_bonds_angstrom": {"In26–O236": 2.49, "In29–O98": 2.45, "Zn56–O77": 1.9, "Zn58–O77": 1.92}, "broken_bonds_angstrom": {"Ga11–O77": 3.37, "Ga12–O77": 3.48, "Ga15–O191": 2.5, "In25–O110": 2.98, "In25–O119": 3.19}, "largest_move_of_a_host_atom_angstrom": {"within 5 Å": 2.14, "beyond": 0.43}, "included_correction_for_periodic_images_eV": 0.27}], "passivated_in_HSE06": [{"charge": "+1", "net_spin_moment_mu_B": 0, "atoms": [{"atom": "F246", "bonds_angstrom": {"Zn58": 1.995, "In24": 2.305}, "bond_angles_degrees": [98.3, 117.5, 129.7], "iao_charge": -0.69}], "new_bonds_angstrom": {"In24–F246": 2.31, "Zn58–F246": 2.0}, "largest_move_of_a_host_atom_angstrom": {"within 5 Å": 0.24, "beyond": 0.12}, "included_correction_for_periodic_images_eV": 0.07, "near_atoms_angstrom": {"F246": [0.0, 0.0, 0.0], "Zn58": [1.74, 0.9, 0.38], "Zn56": [-0.37, -1.75, -0.96], "In24": [-1.2, 1.85, -0.66], "O77": [-0.47, 0.83, -2.46], "O99": [0.48, 2.67, 0.48], "O233": [-0.45, -2.76, 0.76], "O79": [-2.56, 1.3, 0.94], "O186": [-2.69, -1.5, 0.63], "O113": [3.09, -0.49, -0.6], "Si157": [-1.65, -2.14, 1.72], "O180": [2.35, 0.29, 2.21], "O204": [-0.97, -1.21, 2.88], "O131": [1.19, -2.41, -1.98], "O86": [-1.38, -1.81, -2.7], "O122": [-2.95, 0.99, -1.68], "O183": [2.89, 2.1, -0.61]}}], "higher_forms_with_the_passivant": {"charge +1": {"HSE06": [{"eV_higher": 0.14, "net_spin_moment_mu_B": 0, "new_bonds_angstrom": {"In24–O212": 2.3, "In24–F246": 2.24, "In29–O98": 2.42, "Zn58–F246": 2.01, "Zn59–O77": 2.06}, "broken_bonds_angstrom": {"In24–O77": 3.26, "In25–O110": 2.77, "Zn59–O86": 2.77}}], "r²SCAN": [{"eV_higher": 0.15, "net_spin_moment_mu_B": 0, "new_bonds_angstrom": {"In24–O212": 2.31, "In24–F246": 2.23, "In29–O98": 2.42, "Zn56–F246": 2.08, "Zn58–F246": 2.0, "Zn59–O77": 2.08}, "broken_bonds_angstrom": {"Ga15–O191": 2.57, "In24–O77": 3.2, "Zn59–O86": 2.71}}]}}, "charges_tried_and_not_held_with_the_passivant": {"r²SCAN": {"0": "an electron lay in the stack's own empty states, wholly or in part"}}, "run_times": ["r²SCAN relaxation in our DFT code, 48 runs (244 to 246 atoms): 64 to 1,120 s each on 16 vCPUs (AMD EPYC, Intel Xeon).", "search of the defect's forms with the learned potential PET-MAD, 6 runs (244 to 246 atoms): 166 to 716 s each on 16 vCPUs (AMD EPYC).", "r²SCAN single point with a search for lower states in our DFT code, 10 runs (244 to 246 atoms): 119 to 675 s each on 16 vCPUs (AMD EPYC, Intel Xeon).", "r²SCAN rough single points on the proposed forms in our DFT code, 12 runs (244 to 246 atoms): 41 to 150 s each on 16 vCPUs (AMD EPYC).", "relaxations with a learned potential, and not DFT, 13 runs (244 to 246 atoms): 7 to 19 s each on one shared H100.", "HSE06 relaxation in our DFT code, 5 runs (244 to 245 atoms): 280 to 581 s each on 16 vCPUs (AMD EPYC).", "HSE06 single point with a search for lower states in our DFT code, 5 runs (244 to 246 atoms): 33 to 57 s each on one H200.", "HSE06 relaxation in our DFT code, 3 runs (244 to 246 atoms): 22 to 42 s each on one H100.", "HSE06 relaxation in our DFT code, 4 runs (244 to 246 atoms): 20 to 57 s each on one H200.", "HSE06 single point with a search for lower states in our DFT code, 3 runs (244 to 246 atoms): 37 to 39 s each on one H100.", "HISS single point with a search for lower states in our DFT code, 3 runs (244 to 245 atoms): 52 to 75 s each on one H100.", "HISS single point with a search for lower states in our DFT code, 2 runs (244 to 245 atoms): 60 to 61 s each on one H200.", "TASK single point with a search for lower states in our DFT code, 4 runs (244 to 245 atoms): 140 to 220 s each on 16 vCPUs (AMD EPYC)."]}